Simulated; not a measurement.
{"material": "amorphous SiO₂/largely crystalline HfO₂ with an oxide layer of 50% Lu and 50% Pm", "family": "dipole layers between amorphous silica and largely crystalline hafnia", "design": {"dopant": "Lu", "codopant": "Pm", "share": 50}, "added_cations_1e14_per_cm2": {"Lu": 3.63, "Pm": 3.63}, "method": "Learned potentials made this structure. NEP89 quenched the two films, and PET-MAD relaxed them, and then, with every mass set to 25 u, melted the middle of the stack at 5000 K, held it at 3200 K for 4.5 ps, cooled it to 1400 K in 9 ps and then to 100 K, and relaxed it. r²SCAN in our DFT code at 500 eV (PAW, Γ point, dipole correction) then relaxed it for up to 12 steps, towards 0.12 eV/Å. Atoms tagged 0 stayed where the potentials put them, and those tagged 2 moved as one body. The undoped stacks' and crystalline oxides' values were calculated beforehand in our DFT code, with the same PAW files. A threshold shift is the vacuum step of a blank, which is the same stack with a layer of HfO₂, less this stack's. The learned potential is poor for open 4f shells, so it melted La in place of Pm, and only the DFT relaxation tells the two apart. There Pm is trivalent, with its 4f electrons held in the core, so their levels are left out of the gap.", "check_against_measurements": "This method missed its check: for six elements, differences between mean shifts were 0.32 V off, where 0.25 was allowed and predicting no change gives 0.44. That supports a large change's direction, and not its size. The other quantities are unchecked. No measured shift was compared for Lu. No measured shift was compared for Pm.", "limits": "There is no silicon channel, gate metal or fixed charge, and the layer was put at the interface by hand. The potentials have no explicit long-range electrostatics. PET-MAD's energies favour large dipoles more than r²SCAN's do, so it probably exaggerates differences between layers. The slab's free faces can set its gap. The melt's height is fixed by an assumed volume for each oxide, which the added thickness mostly repeats.", "note": "This is one small glass. Its step scatters from glass to glass by 0.6 to 1.2 V, depending on the layer, so only the mean of many is a prediction. A state's shares are as our DFT code divides it among the atoms, and another division would give other shares.", "caution": "Some of these results are doubtful; see the notes after them.", "zero_of_the_shifts": "The blank only adds HfO₂ to HfO₂, which should shift nothing, yet its vacuum step lies 0.26 ± 0.05 V from that of the stack with no layer, for an unknown cause. So the zero of these shifts is unsure by about that much, and those from the blank were mostly more negative than the measured ones.", "threshold_shift_of_all_cells_V": {"mean": -0.48, "standard_error": 0.073, "cells": 127, "mean_from_the_stack_with_no_layer": -0.215}, "r2SCAN": {"vacuum_step_hafnia_less_silica_eV": -0.385, "slab_gap_eV": 3.831, "highest_filled_state_shares": {"Si": 0.0, "O": 0.95, "Hf": 0.05, "Lu": 0.0, "Pm": 0.0}, "lowest_empty_state_shares": {"Si": 0.02, "O": 0.73, "Hf": 0.08, "Lu": 0.1, "Pm": 0.07}, "threshold_shift_V": -1.088, "largest_force_left_eV_per_angstrom": 1.406, "dopants": {"Lu": {"effective_coordination_number": 5.19, "oxygen_bond_angstrom": 2.239, "share_of_its_oxygens_on_Si": 0.39, "share_of_its_oxygens_on_Hf": 0.44}, "Pm": {"effective_coordination_number": 5.13, "oxygen_bond_angstrom": 2.339, "share_of_its_oxygens_on_Si": 0.41, "share_of_its_oxygens_on_Hf": 0.41}}, "Si_O_Si_bridges": 41, "oxygens_on_one_Si": 12, "O_O_bonds": 1}, "structure_from_the_learned_potentials": {"cell_angstrom": [10.5, 10.5, 29.0], "elements": "Si Si O O O O O Si O O Si O O O Si O O O Si O O Si Si O O O O Si O O O O Si O Si O Si O Si O O O O O Si O Si Si Si O O Si Si O O O O O O Si O O O O O Si O Si Si O Si O O O O Hf O Hf Hf Hf O O O O O O Hf Hf Hf O O O Hf Hf Hf O O O O O Hf O O O O Hf Hf O O Hf O Hf O O O Hf Hf O O O Hf Hf O O Hf O Hf Hf O Hf O Hf O O O O O O O O O O O O O Lu Pm O Pm O O Pm O O O O Lu O Pm O O Lu Lu O", "tags": "00011101010000001100100100011011000111101101111110000000010110110001011022212212211211211212211211212222111122221212121212111122212211111111222211111111111111111111", "positions_angstrom": [[7.484, 8.54, 6.164], [7.099, 0.85, 6.153], [1.597, 6.34, 5.822], [6.737, 0.599, 13.966], [1.749, 4.397, 12.088], [7.665, 9.4, 10.82], [4.735, 9.194, 8.831], [3.312, 2.269, 13.644], [6.748, 2.186, 5.287], [10.244, 2.514, 11.488], [2.865, 2.581, 6.289], [6.34, 3.605, 7.397], [8.898, 7.745, 6.211], [1.711, 3.65, 5.853], [1.023, 4.974, 6.464], [5.766, 0.5, 7.053], [2.132, 1.918, 12.537], [8.012, 1.464, 10.338], [5.43, 6.338, 5.928], [4.28, 2.982, 5.649], [8.065, 2.064, 16.29], [6.027, 9.98, 8.303], [9.657, 0.68, 7.983], [8.68, 4.003, 10.111], [5.428, 6.012, 7.543], [2.886, 7.628, 7.779], [1.308, 4.886, 8.066], [1.241, 0.651, 16.433], [1.237, 6.205, 10.485], [9.919, 5.189, 6.272], [5.213, 8.994, 13.118], [0.355, 1.1, 15.191], [6.574, 5.019, 8.18], [10.076, 2.051, 8.778], [5.82, 3.424, 5.856], [1.722, 2.82, 9.993], [6.871, 0.285, 10.38], [4.15, 0.876, 13.667], [1.321, 2.884, 11.562], [6.456, 7.503, 5.498], [3.266, 4.765, 9.788], [7.512, 6.025, 11.592], [7.07, 8.876, 7.712], [5.738, 0.552, 11.501], [2.571, 5.486, 11.108], [6.28, 4.792, 9.723], [7.348, 4.546, 10.949], [5.439, 0.077, 13.063], [9.307, 9.47, 10.637], [3.097, 2.569, 7.889], [2.08, 8.963, 5.693], [1.762, 10.338, 6.523], [2.645, 7.499, 6.174], [8.332, 1.097, 7.173], [2.472, 10.2, 7.967], [7.482, 9.965, 5.353], [10.321, 6.966, 8.223], [1.925, 8.531, 9.758], [4.007, 6.961, 5.485], [0.645, 7.429, 9.619], [9.897, 10.233, 11.881], [2.395, 1.121, 5.769], [9.549, 10.013, 9.096], [4.511, 2.508, 18.795], [0.201, 0.15, 6.853], [9.241, 6.435, 7.101], [7.943, 5.784, 7.793], [9.267, 2.494, 10.174], [3.154, 8.936, 8.701], [9.935, 7.958, 10.587], [2.357, 3.769, 8.861], [5.884, 4.93, 5.2], [5.642, 4.138, 21.783], [5.644, 7.638, 21.777], [8.169, 0.644, 21.977], [3.567, 2.822, 16.983], [8.166, 7.642, 21.974], [4.385, 0.638, 23.36], [5.424, 0.682, 19.673], [9.635, 4.14, 23.372], [2.915, 7.635, 21.968], [2.886, 0.904, 16.523], [7.051, 5.667, 20.139], [0.395, 0.651, 21.779], [1.877, 4.115, 17.883], [3.926, 4.757, 16.412], [4.387, 4.136, 23.366], [8.24, 2.333, 18.39], [6.492, 0.782, 16.047], [5.675, 2.39, 23.74], [5.336, 5.904, 14.234], [0.391, 4.138, 21.789], [9.635, 7.641, 23.361], [3.406, 9.362, 17.225], [0.513, 4.051, 19.532], [3.236, 2.384, 23.795], [7.041, 7.4, 17.874], [6.792, 9.61, 20.071], [0.427, 9.393, 23.723], [8.905, 4.507, 14.284], [1.804, 9.389, 22.256], [0.393, 7.637, 21.779], [2.919, 0.641, 21.97], [3.236, 9.386, 23.781], [1.628, 7.355, 18.014], [0.508, 7.502, 19.675], [5.733, 4.211, 19.65], [4.354, 5.499, 19.206], [8.486, 5.896, 23.794], [9.639, 0.642, 23.364], [5.646, 0.648, 21.781], [1.8, 2.388, 22.269], [7.036, 4.128, 18.071], [5.675, 9.389, 23.728], [9.532, 8.131, 18.437], [7.051, 5.89, 22.266], [0.353, 0.829, 19.674], [8.167, 4.141, 21.986], [1.637, 2.391, 20.185], [3.237, 5.891, 23.792], [3.022, 5.871, 17.893], [7.054, 9.393, 22.264], [6.642, 0.726, 18.083], [3.917, 7.463, 16.823], [7.863, 9.283, 18.348], [7.483, 7.57, 13.788], [4.384, 7.635, 23.356], [1.799, 5.885, 22.268], [8.488, 9.392, 23.792], [8.243, 5.81, 18.361], [0.426, 5.893, 23.74], [7.051, 2.392, 22.271], [1.19, 9.437, 20.084], [4.0, 10.002, 18.966], [6.828, 2.364, 20.113], [5.25, 2.382, 15.954], [0.793, 1.378, 17.794], [5.054, 9.783, 16.202], [1.71, 5.812, 20.113], [9.764, 5.804, 19.661], [8.488, 2.391, 23.8], [5.675, 5.89, 23.732], [0.427, 2.388, 23.743], [2.916, 4.137, 21.983], [6.916, 3.525, 12.078], [0.268, 7.56, 16.277], [6.616, 3.743, 14.295], [9.229, 6.093, 16.543], [6.16, 7.7, 15.741], [4.303, 3.499, 13.288], [10.176, 8.3, 14.388], [9.294, 10.324, 14.092], [3.589, 6.266, 12.052], [9.62, 2.524, 19.914], [7.802, 9.602, 16.29], [9.072, 0.362, 18.798], [10.273, 4.294, 15.887], [2.57, 2.96, 14.954], [9.329, 6.508, 13.171], [9.606, 3.9, 17.895], [1.258, 5.803, 15.305], [5.782, 7.054, 12.514], [3.257, 5.109, 14.361], [1.375, 9.512, 16.574]]}, "structure_after_r2SCAN": {"cell_angstrom": [10.5, 10.5, 29.0], "elements": "Si Si O O O O O Si O O Si O O O Si O O O Si O O Si Si O O O O Si O O O O Si O Si O Si O Si O O O O O Si O Si Si Si O O Si Si O O O O O O Si O O O O O Si O Si Si O Si O O O O Hf O Hf Hf Hf O O O O O O Hf Hf Hf O O O Hf Hf Hf O O O O O Hf O O O O Hf Hf O O Hf O Hf O O O Hf Hf O O O Hf Hf O O Hf O Hf Hf O Hf O Hf O O O O O O O O O O O O O Lu Pm O Pm O O Pm O O O O Lu O Pm O O Lu Lu O", "tags": "00011101010000001100100100011011000111101101111110000000010110110001011022212212211211211212211211212222111122221212121212111122212211111111222211111111111111111111", "positions_angstrom": [[7.484, 8.54, 6.164], [7.099, 0.85, 6.153], [1.597, 6.34, 5.822], [6.91, 0.452, 13.482], [1.879, 4.397, 12.039], [7.667, 9.465, 10.788], [4.735, 9.194, 8.831], [3.514, 2.291, 13.394], [6.748, 2.186, 5.287], [10.307, 2.588, 11.5], [2.865, 2.581, 6.289], [6.34, 3.605, 7.397], [8.898, 7.745, 6.211], [1.711, 3.65, 5.853], [1.023, 4.974, 6.464], [5.766, 0.5, 7.053], [2.326, 1.889, 12.32], [8.014, 1.559, 10.315], [5.43, 6.338, 5.928], [4.28, 2.982, 5.649], [8.204, 2.057, 15.58], [6.027, 9.98, 8.303], [9.657, 0.68, 7.983], [8.826, 4.051, 10.015], [5.428, 6.012, 7.543], [2.886, 7.628, 7.779], [1.308, 4.886, 8.066], [1.527, 0.708, 15.803], [1.214, 6.197, 10.486], [9.919, 5.189, 6.272], [5.204, 8.969, 12.741], [0.546, 1.304, 14.701], [6.574, 5.019, 8.18], [10.076, 2.051, 8.778], [5.82, 3.424, 5.856], [1.711, 2.844, 9.926], [6.907, 0.35, 10.244], [4.322, 0.879, 13.444], [1.405, 2.893, 11.494], [6.456, 7.503, 5.498], [3.299, 4.773, 9.7], [7.78, 6.228, 11.204], [7.07, 8.876, 7.712], [5.644, 0.65, 11.198], [2.606, 5.505, 10.993], [6.343, 4.752, 9.746], [7.557, 4.662, 10.87], [5.502, 0.036, 12.714], [9.293, 9.487, 10.582], [3.097, 2.569, 7.889], [2.08, 8.963, 5.693], [1.762, 10.338, 6.523], [2.645, 7.499, 6.174], [8.332, 1.097, 7.173], [2.472, 10.2, 7.967], [7.482, 9.965, 5.353], [10.321, 6.966, 8.223], [1.929, 8.52, 9.761], [4.007, 6.961, 5.485], [0.654, 7.431, 9.597], [9.964, 10.371, 11.69], [2.395, 1.121, 5.769], [9.531, 9.977, 9.044], [4.8, 2.462, 18.353], [0.201, 0.15, 6.853], [9.241, 6.435, 7.101], [7.943, 5.784, 7.793], [9.326, 2.522, 10.166], [3.154, 8.936, 8.701], [9.962, 7.986, 10.596], [2.362, 3.777, 8.8], [5.884, 4.93, 5.2], [6.032, 4.17, 21.092], [6.034, 7.67, 21.085], [8.559, 0.676, 21.286], [3.7, 2.728, 16.669], [8.556, 7.675, 21.283], [4.775, 0.67, 22.669], [5.751, 0.641, 19.055], [10.025, 4.172, 22.681], [3.305, 7.667, 21.276], [3.165, 0.835, 15.97], [7.447, 5.603, 19.402], [0.785, 0.683, 21.087], [2.161, 4.145, 17.367], [4.227, 4.659, 16.024], [4.777, 4.168, 22.674], [8.549, 2.29, 17.69], [6.563, 0.769, 15.483], [6.065, 2.422, 23.049], [5.655, 5.994, 13.888], [0.781, 4.17, 21.098], [10.025, 7.673, 22.67], [3.54, 9.264, 16.714], [0.762, 4.068, 18.967], [3.626, 2.416, 23.103], [7.391, 7.387, 17.228], [7.203, 9.603, 19.392], [0.817, 9.425, 23.032], [9.045, 5.012, 14.388], [2.194, 9.421, 21.564], [0.783, 7.669, 21.087], [3.309, 0.673, 21.278], [3.626, 9.418, 23.09], [2.098, 7.633, 17.431], [0.843, 7.538, 19.022], [6.024, 4.163, 18.982], [4.753, 5.57, 18.585], [8.876, 5.928, 23.102], [10.029, 0.674, 22.672], [6.036, 0.68, 21.09], [2.189, 2.42, 21.577], [7.284, 4.152, 17.282], [6.065, 9.421, 23.036], [9.863, 7.986, 17.618], [7.441, 5.923, 21.574], [0.708, 0.859, 19.005], [8.557, 4.173, 21.295], [1.97, 2.439, 19.494], [3.627, 5.923, 23.1], [3.302, 5.913, 17.384], [7.444, 9.425, 21.573], [6.992, 0.713, 17.469], [4.182, 7.392, 16.149], [8.222, 9.296, 17.683], [7.615, 7.778, 13.354], [4.774, 7.668, 22.664], [2.189, 5.917, 21.577], [8.878, 9.424, 23.101], [8.518, 5.779, 17.732], [0.816, 5.925, 23.048], [7.441, 2.424, 21.579], [1.495, 9.475, 19.364], [4.307, 9.98, 18.364], [7.228, 2.39, 19.383], [5.373, 2.353, 15.585], [1.249, 1.524, 17.162], [5.249, 9.734, 15.726], [2.076, 5.887, 19.358], [10.101, 5.836, 18.965], [8.877, 2.423, 23.108], [6.065, 5.922, 23.041], [0.817, 2.42, 23.051], [3.306, 4.169, 21.292], [7.318, 3.829, 12.204], [0.504, 7.567, 15.723], [6.622, 3.923, 14.378], [9.276, 5.949, 15.47], [6.344, 7.805, 15.262], [4.507, 3.526, 13.088], [10.351, 8.413, 13.959], [9.402, 10.475, 13.836], [3.681, 6.312, 11.854], [9.929, 2.492, 19.215], [7.971, 9.591, 15.697], [9.509, 0.351, 17.966], [10.97, 3.992, 15.412], [2.68, 3.001, 14.671], [9.404, 6.766, 12.791], [9.903, 3.958, 17.241], [1.59, 5.809, 15.028], [5.996, 7.141, 12.105], [3.568, 5.273, 13.994], [1.515, 9.581, 15.922]]}, "notes_on_the_results": {"known_limit": "Where our DFT code holds a lanthanide's 4f shell in the core, it uses pslibrary's PAW files with an added f projector. That projector was set by agreement with VASP, so a repeat in VASP isn't wholly independent. "}, "run_times": ["melt and quench of 2 cells with the learned potential PET-MAD, 64 runs (164 atoms): 2,799 to 5,466 s each on 4 vCPUs (AMD EPYC, Intel Xeon).", "r²SCAN relaxation in our DFT code, 128 runs (164 atoms): 192 to 1,588 s each on 16 vCPUs (AMD EPYC, Intel Xeon).", "HSE06 single point in our DFT code, 4 runs (164 atoms): 889 to 1,066 s each on 16 vCPUs (Intel Xeon)."]}